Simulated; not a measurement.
{"formula": "Sr2CaPbBr8", "space_group": "P2/m", "property": "band gap", "method": {"name": "HSE06, without phonons or spin–orbit coupling, but for the values that name the coupling", "program": "dft", "known_error": "In our tests on ten halides of Tl or Pb, HSE06 without spin–orbit coupling missed the measured gap by 0.3 eV on average, either way."}, "notes": ["The change that spin–orbit coupling makes to the gap is from HSE06 made self-consistent with it.", "In our tests on five halides of Tl or Pb, HSE06's gap with the coupling was 0.4 to 1.0 eV narrower than the measured one.", "Coordinates of k are in the reciprocal axes of the conventional cell."], "structure": {"cell": {"a": 6.725, "b": 9.02, "c": 7.035, "beta": 90.22}, "sites": [["Sr", "2i", 0, 0.2464, 0], ["Ca", "1g", 0.5, 0, 0.5], ["Pb", "1h", 0.5, 0.5, 0.5], ["Br", "2m", 0.2568, 0, 0.159], ["Br", "2n", 0.2522, 0.5, 0.1441], ["Br", "4o", 0.257, 0.2401, 0.6447]], "relaxed_in": "r²SCAN+rVV10", "starting_structure": "a calculated one from the Alexandria database"}, "values": {"band_gap_eV": 4.58, "gap_type": "indirect", "valence_top_at": "zone-boundary point k = (0.5, 0.5, 0)", "conduction_bottom_at": "zone-boundary point k = (0.5, 0, 0)", "least_direct_gap_eV": 4.84, "least_direct_gap_at": "zone-boundary point k = (0.5, 0, 0)", "band_gap_with_spin_orbit_eV": 3.84, "least_direct_gap_with_spin_orbit_eV": 3.93}, "ground_state": {"method": "r²SCAN+rVV10", "program": "dft", "energy_above_hull_meV_per_atom": 42, "band_gap_eV": 4.06, "band_gap_with_spin_orbit_eV": 3.34, "magnetic_order": "none"}, "run_times": {"this_property": ["HSE06 single point with band energies, 2 runs (12 atoms): 7 s (8 k-points, bands at 1 k-point) and 24 s (12 k-points, bands at 7 k-points) on 16 vCPUs (Intel Xeon).", "HSE06+SOC single point with band energies (12 atoms, 8 k-points, bands at 1 k-point): 37 s on 16 vCPUs (Intel Xeon).", "Together these used 18 vCPU-minutes."]}}